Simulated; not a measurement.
{"formula": "CaMn2O4", "space_group": "Pbcm", "property": "sound speeds, the Debye temperature, and rough estimates of the thermal conductivity", "method": {"name": "Christoffel's equation for sound, starting from the crystal as relaxed in PBE", "program": "dft", "run_in": "PBE", "by_quantity": ["Debye temperature, longitudinal speed of sound, transverse speed of sound: PBE, from the elastic constants"], "in_general": "The elastic constants, from strained cells in the ground state's own method, give the speeds and the Debye temperature. Cahill's model gives the conductivity of a glass, and Slack's formula a rough one for the crystal, with no scattering calculated and the anharmonicity guessed from Poisson's ratio. In our test on 51 measured crystals, with r²SCAN's elastic constants, Slack's was typically off by a factor of 2.6, either way. The ground state's own program gives the stresses. Our own scripts fit the elastic constants to them, and apply the published formulas."}, "values": {"longitudinal_sound_speed_of_a_polycrystal_in_km/s": 6.04, "shear_sound_speed_of_a_polycrystal_in_km/s": 3.63, "Debye_mean_of_the_sound_speeds_in_km/s": 3.95, "highest_sound_speed_in_any_direction_in_km/s": 7.89, "lowest_sound_speed_in_any_direction_in_km/s": 3.13, "acoustic_impedance_of_a_polycrystal_in_MRayl": 27.2, "Debye_temperature_from_the_elastic_constants_in_K": 524, "least_lattice_thermal_conductivity_at_300_K_by_Cahill's_model_in_W/(m_K)": 1.23, "lattice_thermal_conductivity_at_300_K_by_Slack's_formula_in_W/(m_K)": 6.3}, "structure": {"cell": {"a": 3.237, "b": 10.041, "c": 9.701}, "sites": [["Ca", "4d", 0.1595, 0.1484, 0.25], ["Mn", "8e", 0.3202, 0.6147, 0.5676], ["O", "4c", 0.0605, 0.25, 0], ["O", "4d", 0.3263, 0.8172, 0.25], ["O", "8e", 0.321, 0.5307, 0.1079]], "relaxed_in": "PBE", "starting_structure": "a measured one from the Crystallography Open Database"}, "notes_on_the_results": {"notes": ["Sound, from the elastic constants by the DFT code's PBE: in a polycrystal 6.04 km/s lengthwise and 3.63 in shear, from a bulk modulus of 85.3 GPa, a shear modulus of 59.3 GPa and a density of 4.51 g/cm³. Its acoustic impedance is 27.2 MRayl.", "The three waves' speeds in km/s are 5.20, 3.34 and 3.13 along a; 5.72, 4.23 and 3.13 along b; 7.89, 4.23 and 3.34 along c. Over all directions they range from 3.13 to 7.89.", "Debye temperature: 524 K, from a mean speed of 3.95 km/s, which is over the single crystal's directions and weights the slowest waves most.", "Cahill's model gives 1.23 W/(m K) at 300 K for the conductivity that its lattice would have as a glass, which is roughly the least that it could have.", "Slack's formula gives 6.3 W/(m K) at 300 K, for 28 atoms in the primitive cell and a Grüneisen parameter of 1.36, which is only guessed from Poisson's ratio, 0.22. No scattering of phonons was calculated."]}, "run_times": {"this_calculation": ["PBE relaxation in a fixed cell for the elastic constants, 7 runs (56 atoms, 45 k-points, spin-polarised): from 54 s to 3.3 min (both of those: 5 steps) on 16 vCPUs, summing to 10 min."]}}